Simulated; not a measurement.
{"formula": "GdMnFeSi2", "space_group": "I-4m2", "property": "band gap", "method": {"name": "HSE06, without phonons or spin–orbit coupling", "program": "dft", "known_error": "In our tests HSE06 closed several narrow gaps, of up to 0.3 eV, and an optical one of 0.75 eV. A zero can also be false where the real crystal has a lower symmetry."}, "notes": ["The remaining notes are on the crystal's structure and ground state.", "r²SCAN puts the magnetic metals Cr, Fe and Co too low in energy beside many of their compounds, so one that has been made can seem unstable, most of all where that element is among its competing phases.", "r²SCAN can give a metal moments that are too large, or that the real one lacks, and can choose the wrong order."], "caution": "The crystal's structure or ground state is in some doubt; see the notes after the results.", "values": {"band_gap_eV": 0.0}, "structure": {"cell": {"a": 3.941, "c": 10.405}, "sites": [["Gd", "2a", 0, 0, 0], ["Mn", "2c", 0, 0.5, 0.25], ["Fe", "2d", 0, 0.5, 0.75], ["Si", "4e", 0, 0, 0.383]], "relaxed_in": "r²SCAN", "starting_structure": "a calculated one from the Open Quantum Materials Database"}, "ground_state": {"method": "r²SCAN", "program": "dft", "energy_above_hull_meV_per_atom": 1, "band_gap_eV": 0.0, "magnetic_order": "antiferromagnetic"}, "notes_on_the_results": {"notes": ["The valence and conduction bands overlap, by at least 0.09 eV.", "The remaining notes are on the crystal's structure and ground state.", "In its magnetic order, a distortion strains the crystal by up to 1.1% and shifts atoms by up to 0.05 Å, which is averaged out in the structure that is given."]}, "run_times": {"this_property": ["HSE06 single point with band energies, 2 runs (10 atoms, 135 k-points, bands at 15 k-points, spin-polarised): 1.8 to 2.2 min each on 16 vCPUs (Intel Xeon).", "PBEsol+U single point, 2 runs (10 atoms, 25 k-points, spin-polarised): 8 s each on 4 vCPUs (Intel Xeon).", "PBEsol+U search for the lowest filling of the orbitals (10 atoms, 25 k-points, spin-polarised, light settings): 51 s on 4 vCPUs (Intel Xeon).", "Together these used 70 vCPU-minutes."]}}